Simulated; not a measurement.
{"formula": "La2HfO5", "space_group": "Pnma", "property": "Bader charges", "method": {"name": "r²SCAN, with Bader's analysis of the density", "program": "our DFT code", "known_error": "In our tests on over 100 crystals, our DFT code's and VASP's mean charges of an element differed by 0.01 e in the median, and by about 0.3 e at most, in perchlorates, where our DFT code's match a calculation with all the electrons."}, "notes": ["A Bader charge is not an oxidation state: in a salt it's usually smaller, and in an alloy it also counts how the atoms share the space.", "Our own script averages the atoms' charges, and gives any maximum of the density on a bond between two like atoms of a non-metal or metalloid to those atoms.", "The values leave out spin–orbit coupling.", "The remaining notes are on the crystal's structure and ground state.", "The gap in r²SCAN is typically 20 to 30% too narrow, by our tests."], "structure": {"cell": {"a": 11.179, "b": 3.945, "c": 11.897}, "sites": [["La", "4c", 0.1101, 0.25, 0.2212], ["La", "4c", 0.1324, 0.25, 0.5629], ["Hf", "4c", 0.179, 0.25, 0.8821], ["O", "4c", 0.0118, 0.25, 0.8403], ["O", "4c", 0.2304, 0.25, 0.046], ["O", "4c", 0.2642, 0.25, 0.3857], ["O", "4c", 0.2632, 0.25, 0.7327], ["O", "4c", 0.4966, 0.25, 0.1023]], "relaxed_in": "r²SCAN", "starting_structure": "a calculated one from the Materials Project"}, "values": {"mean_charges_e": {"La": 2.17, "Hf": 2.59, "O": -1.38}, "mean_basin_volumes_Å3": {"La": 18.9, "Hf": 11.8, "O": 16.3}}, "ground_state": {"method": "r²SCAN", "program": "our DFT code", "energy_above_hull_meV_per_atom": 30, "magnetic_order": "none"}, "run_times": {"this_property": ["Our DFT code, r²SCAN single point with Bader charges (32 atoms, 84 k-points): 21 s on 16 vCPUs (AMD EPYC)."]}}